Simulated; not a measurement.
{"material": "amorphous SiO₂/largely crystalline HfO₂ with an oxide layer of 75% Pm and 25% Sn", "family": "dipole layers between amorphous silica and largely crystalline hafnia", "design": {"dopant": "Sn", "codopant": "Pm", "share": 75}, "added_cations_1e14_per_cm2": {"Pm": 5.44, "Sn": 1.81}, "method": "Learned potentials made this structure. NEP89 quenched the two films, and PET-MAD relaxed them, and then, with every mass set to 25 u, melted the middle of the stack at 5000 K, held it at 3200 K for 4.5 ps, cooled it to 1400 K in 9 ps and then to 100 K, and relaxed it. r²SCAN in our DFT code at 500 eV (PAW, Γ point, dipole correction) then relaxed it for up to 12 steps, towards 0.12 eV/Å. Atoms tagged 0 stayed where the potentials put them, and those tagged 2 moved as one body. The undoped stacks' and crystalline oxides' values were calculated beforehand in our DFT code, with the same PAW files. A threshold shift is the vacuum step of a blank, which is the same stack with a layer of HfO₂, less this stack's. The learned potential is poor for open 4f shells, so it melted La in place of Pm, and only the DFT relaxation tells the two apart. There Pm is trivalent, with its 4f electrons held in the core, so their levels are left out of the gap.", "check_against_measurements": "This method missed its check: for six elements, differences between mean shifts were 0.32 V off, where 0.25 was allowed and predicting no change gives 0.44. That supports a large change's direction, and not its size. The other quantities are unchecked. No measured shift was compared for Pm. No measured shift was compared for Sn.", "limits": "There is no silicon channel, gate metal or fixed charge, and the layer was put at the interface by hand. The potentials have no explicit long-range electrostatics. PET-MAD's energies favour large dipoles more than r²SCAN's do, so it probably exaggerates differences between layers. The slab's free faces can set its gap. The melt's height is fixed by an assumed volume for each oxide, which the added thickness mostly repeats.", "note": "This is one small glass. Its step scatters from glass to glass by 0.6 to 1.2 V, depending on the layer, so only the mean of many is a prediction. A state's shares are as our DFT code divides it among the atoms, and another division would give other shares.", "caution": "Some of these results are doubtful; see the notes after them.", "zero_of_the_shifts": "The blank only adds HfO₂ to HfO₂, which should shift nothing, yet its vacuum step lies 0.26 ± 0.05 V from that of the stack with no layer, for an unknown cause. So the zero of these shifts is unsure by about that much, and those from the blank were mostly more negative than the measured ones.", "threshold_shift_of_all_cells_V": {"mean": -0.425, "standard_error": 0.08, "cells": 123, "mean_from_the_stack_with_no_layer": -0.168}, "r2SCAN": {"vacuum_step_hafnia_less_silica_eV": -1.288, "slab_gap_eV": 2.764, "highest_filled_state_shares": {"Si": 0.0, "O": 0.96, "Hf": 0.02, "Pm": 0.01, "Sn": 0.0}, "lowest_empty_state_shares": {"Si": 0.03, "O": 0.57, "Hf": 0.03, "Pm": 0.06, "Sn": 0.32}, "threshold_shift_V": -0.185, "largest_force_left_eV_per_angstrom": 0.079, "dopants": {"Pm": {"effective_coordination_number": 5.31, "oxygen_bond_angstrom": 2.389, "share_of_its_oxygens_on_Si": 0.33, "share_of_its_oxygens_on_Hf": 0.5}, "Sn": {"effective_coordination_number": 4.39, "oxygen_bond_angstrom": 2.014, "share_of_its_oxygens_on_Si": 0.33, "share_of_its_oxygens_on_Hf": 0.33}}, "Si_O_Si_bridges": 44, "oxygens_on_one_Si": 8, "O_O_bonds": 0}, "structure_from_the_learned_potentials": {"cell_angstrom": [10.5, 10.5, 29.0], "elements": "Si Si O O O O O Si O O Si O O O Si O O O Si O O Si Si O O O O Si O O O O Si O Si O Si O Si O O O O O Si O Si Si Si O O Si Si O O O O O O Si O O O O O Si O Si Si O Si O O O O Hf O Hf Hf Hf O O O O O O Hf Hf Hf O O O Hf Hf Hf O O O O O Hf O O O O Hf Hf O O Hf O Hf O O O Hf Hf O O O Hf Hf O O Hf O Hf Hf O Hf O Hf O O O O O O O O O O O O O O O Pm O O Pm O Pm Sn O Pm O O O O O O Sn Pm Pm", "tags": "000111010100000011001001000110110001111011011111100000000101101100010110222122122112112112122112112122221111222212121212121111222122111111112222111111111111111111111", "positions_angstrom": [[7.484, 8.54, 6.043], [7.099, 0.85, 6.031], [1.597, 6.34, 5.7], [7.648, 1.336, 11.657], [4.751, 6.366, 11.327], [7.854, 9.292, 11.003], [4.735, 9.194, 8.709], [1.346, 7.757, 10.812], [6.748, 2.186, 5.165], [9.979, 0.145, 11.63], [2.865, 2.581, 6.168], [6.34, 3.605, 7.275], [8.898, 7.745, 6.089], [1.711, 3.65, 5.731], [1.023, 4.974, 6.342], [5.766, 0.5, 6.931], [4.124, 4.531, 14.013], [5.752, 4.022, 11.938], [5.43, 6.338, 5.806], [4.28, 2.982, 5.528], [3.7, 1.47, 10.396], [6.027, 9.98, 8.181], [9.657, 0.68, 7.861], [9.846, 2.711, 11.305], [5.428, 6.012, 7.421], [2.886, 7.628, 7.657], [1.308, 4.886, 7.944], [5.145, 3.47, 13.323], [1.442, 6.307, 10.125], [9.919, 5.189, 6.15], [6.598, 0.392, 9.382], [4.435, 2.019, 12.948], [6.574, 5.019, 8.058], [10.076, 2.051, 8.656], [5.82, 3.424, 5.734], [1.609, 2.949, 9.982], [6.889, 0.117, 10.937], [0.1, 2.904, 16.006], [1.115, 7.248, 13.978], [6.456, 7.503, 5.377], [3.174, 10.194, 12.58], [9.991, 4.593, 9.615], [7.07, 8.876, 7.591], [1.492, 7.52, 12.379], [5.151, 4.924, 10.708], [7.796, 2.257, 16.496], [9.214, 1.496, 12.173], [4.095, 0.827, 11.87], [9.419, 9.568, 10.553], [3.097, 2.569, 7.767], [2.08, 8.963, 5.571], [1.762, 10.338, 6.402], [2.645, 7.499, 6.053], [8.332, 1.097, 7.051], [2.472, 10.2, 7.845], [7.482, 9.965, 5.231], [10.321, 6.966, 8.101], [2.478, 8.692, 10.067], [4.007, 6.961, 5.363], [0.471, 5.737, 9.002], [5.463, 10.338, 11.68], [2.395, 1.121, 5.647], [9.43, 10.084, 9.021], [3.994, 4.047, 9.911], [0.201, 0.15, 6.731], [9.241, 6.435, 6.98], [7.943, 5.784, 7.671], [10.498, 3.052, 9.863], [3.154, 8.936, 8.579], [10.326, 8.268, 10.606], [3.122, 2.752, 9.444], [5.884, 4.93, 5.079], [5.666, 4.17, 21.905], [5.668, 7.671, 21.898], [8.193, 0.677, 22.099], [0.094, 7.653, 19.8], [8.19, 7.675, 22.096], [4.409, 0.671, 23.482], [5.336, 0.592, 19.781], [9.659, 4.173, 23.494], [2.939, 7.668, 22.089], [6.581, 7.352, 14.319], [1.984, 9.658, 16.502], [0.419, 0.684, 21.901], [3.928, 7.792, 18.202], [1.547, 5.912, 20.237], [4.411, 4.169, 23.488], [8.109, 2.382, 18.501], [2.68, 9.405, 18.391], [5.699, 2.423, 23.862], [1.71, 4.156, 18.266], [0.415, 4.171, 21.911], [9.659, 7.674, 23.483], [8.087, 5.937, 18.501], [0.219, 4.157, 19.764], [3.26, 2.417, 23.917], [1.529, 9.465, 20.157], [1.361, 0.87, 18.232], [0.451, 9.426, 23.845], [9.226, 0.65, 18.214], [1.828, 9.422, 22.378], [0.417, 7.67, 21.9], [2.943, 0.674, 22.092], [3.26, 9.419, 23.903], [9.572, 2.424, 20.002], [0.126, 0.678, 19.823], [5.546, 4.187, 19.832], [6.843, 2.47, 20.176], [8.51, 5.929, 23.916], [9.663, 0.675, 23.486], [5.67, 0.681, 21.903], [1.824, 2.421, 22.391], [4.283, 5.757, 19.651], [5.699, 9.422, 23.85], [1.594, 2.438, 20.266], [7.075, 5.923, 22.387], [2.779, 2.321, 18.439], [8.191, 4.174, 22.108], [3.365, 5.57, 16.594], [3.261, 5.924, 23.914], [5.345, 7.701, 19.731], [7.078, 9.426, 22.386], [9.483, 9.414, 19.986], [6.683, 7.636, 18.231], [8.044, 9.356, 18.474], [3.819, 2.821, 16.742], [4.408, 7.668, 23.477], [1.823, 5.918, 22.39], [8.512, 9.424, 23.914], [2.69, 6.099, 18.399], [0.45, 5.926, 23.862], [7.075, 2.425, 22.393], [0.995, 5.7, 14.375], [8.273, 9.401, 16.312], [6.644, 0.605, 18.241], [6.249, 3.285, 14.516], [9.156, 4.155, 18.239], [6.825, 5.896, 20.229], [9.534, 5.884, 19.996], [2.546, 8.007, 14.452], [8.512, 2.424, 23.921], [5.699, 5.922, 23.854], [0.451, 2.421, 23.864], [2.94, 4.17, 22.105], [1.391, 7.636, 18.268], [4.32, 2.543, 19.735], [9.2, 7.642, 18.228], [10.419, 0.621, 15.964], [6.774, 9.404, 20.192], [9.278, 1.745, 13.74], [2.123, 3.818, 15.279], [6.394, 4.972, 9.643], [8.773, 3.703, 15.1], [8.314, 7.706, 15.315], [1.839, 1.254, 14.739], [5.582, 1.282, 16.147], [6.491, 4.368, 18.061], [8.076, 5.946, 16.256], [4.242, 9.422, 20.045], [10.179, 8.003, 14.441], [4.772, 9.98, 14.921], [3.975, 0.551, 18.146], [2.815, 10.048, 14.707], [4.745, 8.001, 12.93], [5.446, 5.364, 15.939]]}, "structure_after_r2SCAN": {"cell_angstrom": [10.5, 10.5, 29.0], "elements": "Si Si O O O O O Si O O Si O O O Si O O O Si O O Si Si O O O O Si O O O O Si O Si O Si O Si O O O O O Si O Si Si Si O O Si Si O O O O O O Si O O O O O Si O Si Si O Si O O O O Hf O Hf Hf Hf O O O O O O Hf Hf Hf O O O Hf Hf Hf O O O O O Hf O O O O Hf Hf O O Hf O Hf O O O Hf Hf O O O Hf Hf O O Hf O Hf Hf O Hf O Hf O O O O O O O O O O O O O O O Pm O O Pm O Pm Sn O Pm O O O O O O Sn Pm Pm", "tags": "000111010100000011001001000110110001111011011111100000000101101100010110222122122112112112122112112122221111222212121212121111222122111111112222111111111111111111111", "positions_angstrom": [[7.484, 8.54, 6.043], [7.099, 0.85, 6.031], [1.597, 6.34, 5.7], [7.669, 1.265, 11.664], [4.742, 6.372, 11.304], [7.895, 9.24, 10.969], [4.735, 9.194, 8.709], [1.383, 7.734, 10.763], [6.748, 2.186, 5.165], [10.024, 0.118, 11.561], [2.865, 2.581, 6.168], [6.34, 3.605, 7.275], [8.898, 7.745, 6.089], [1.711, 3.65, 5.731], [1.023, 4.974, 6.342], [5.766, 0.5, 6.931], [4.155, 4.446, 13.786], [5.796, 3.958, 11.762], [5.43, 6.338, 5.806], [4.28, 2.982, 5.528], [3.756, 1.486, 10.31], [6.027, 9.98, 8.181], [9.657, 0.68, 7.861], [9.842, 2.701, 11.276], [5.428, 6.012, 7.421], [2.886, 7.628, 7.657], [1.308, 4.886, 7.944], [5.21, 3.413, 13.143], [1.486, 6.29, 10.077], [9.919, 5.189, 6.15], [6.64, 0.381, 9.367], [4.569, 1.924, 12.85], [6.574, 5.019, 8.058], [10.076, 2.051, 8.656], [5.82, 3.424, 5.734], [1.624, 2.946, 9.982], [6.926, 0.055, 10.913], [0.225, 2.984, 15.736], [1.231, 7.263, 13.893], [6.456, 7.503, 5.377], [3.154, 10.195, 12.406], [9.996, 4.594, 9.618], [7.07, 8.876, 7.591], [1.576, 7.476, 12.299], [5.14, 4.958, 10.653], [7.908, 2.252, 16.134], [9.249, 1.453, 12.112], [4.142, 0.791, 11.749], [9.452, 9.522, 10.51], [3.097, 2.569, 7.767], [2.08, 8.963, 5.571], [1.762, 10.338, 6.402], [2.645, 7.499, 6.053], [8.332, 1.097, 7.051], [2.472, 10.2, 7.845], [7.482, 9.965, 5.231], [10.321, 6.966, 8.101], [2.485, 8.7, 10.045], [4.007, 6.961, 5.363], [0.471, 5.735, 8.997], [5.477, 10.252, 11.593], [2.395, 1.121, 5.647], [9.445, 10.052, 8.987], [3.977, 4.099, 9.845], [0.201, 0.15, 6.731], [9.241, 6.435, 6.98], [7.943, 5.784, 7.671], [10.515, 3.054, 9.85], [3.154, 8.936, 8.579], [10.352, 8.22, 10.576], [3.135, 2.778, 9.419], [5.884, 4.93, 5.079], [5.794, 4.214, 21.451], [5.797, 7.714, 21.444], [8.322, 0.72, 21.645], [0.202, 7.679, 19.35], [8.319, 7.718, 21.642], [4.538, 0.714, 23.028], [5.444, 0.619, 19.351], [9.788, 4.216, 23.04], [3.068, 7.711, 21.635], [6.56, 7.334, 14.105], [1.899, 9.695, 16.146], [0.547, 0.727, 21.447], [4.039, 7.855, 17.781], [1.663, 5.933, 19.785], [4.539, 4.212, 23.034], [8.235, 2.393, 18.105], [2.771, 9.442, 17.971], [5.828, 2.466, 23.408], [1.856, 4.187, 17.796], [0.544, 4.214, 21.457], [9.788, 7.717, 23.029], [8.196, 5.963, 18.073], [0.352, 4.193, 19.302], [3.388, 2.46, 23.463], [1.65, 9.511, 19.719], [1.492, 0.947, 17.819], [0.58, 9.468, 23.391], [9.363, 0.676, 17.787], [1.956, 9.464, 21.924], [0.546, 7.713, 21.446], [3.072, 0.717, 21.638], [3.389, 9.462, 23.449], [9.711, 2.463, 19.573], [0.255, 0.711, 19.384], [5.655, 4.229, 19.396], [6.968, 2.53, 19.744], [8.638, 5.972, 23.462], [9.791, 0.718, 23.032], [5.799, 0.724, 21.449], [1.952, 2.464, 21.937], [4.407, 5.802, 19.226], [5.827, 9.465, 23.396], [1.733, 2.503, 19.824], [7.204, 5.966, 21.933], [2.932, 2.358, 18.026], [8.319, 4.217, 21.654], [3.515, 5.622, 16.208], [3.389, 5.967, 23.46], [5.464, 7.744, 19.283], [7.206, 9.468, 21.932], [9.606, 9.442, 19.54], [6.797, 7.669, 17.789], [8.161, 9.395, 18.037], [4.061, 2.917, 16.395], [4.537, 7.711, 23.023], [1.952, 5.961, 21.936], [8.641, 9.467, 23.46], [2.828, 6.152, 17.971], [0.578, 5.969, 23.408], [7.204, 2.468, 21.939], [1.105, 5.724, 14.306], [8.322, 9.462, 15.905], [6.762, 0.654, 17.826], [6.357, 3.316, 14.305], [9.255, 4.183, 17.793], [6.951, 5.925, 19.786], [9.656, 5.912, 19.546], [2.682, 8.04, 14.289], [8.64, 2.466, 23.467], [5.828, 5.965, 23.4], [0.58, 2.464, 23.41], [3.068, 4.213, 21.651], [1.508, 7.669, 17.84], [4.45, 2.566, 19.331], [9.308, 7.667, 17.772], [10.525, 0.769, 15.634], [6.887, 9.443, 19.744], [9.367, 1.697, 13.674], [2.246, 3.897, 15.094], [6.409, 5.023, 9.628], [8.906, 3.757, 14.916], [8.358, 7.732, 14.994], [2.013, 1.4, 14.544], [5.704, 1.328, 15.81], [6.583, 4.428, 17.618], [8.168, 5.921, 15.841], [4.354, 9.467, 19.621], [10.262, 8.003, 14.243], [4.846, 10.022, 14.697], [4.093, 0.58, 17.689], [2.892, 10.139, 14.485], [4.727, 8.025, 12.865], [5.572, 5.256, 15.589]]}, "notes_on_the_results": {"known_limit": "Where our DFT code holds a lanthanide's 4f shell in the core, it uses pslibrary's PAW files with an added f projector. That projector was set by agreement with VASP, so a repeat in VASP isn't wholly independent. "}, "run_times": ["melt and quench of 2 cells with the learned potential PET-MAD, 64 runs (165 atoms): 2,199 to 6,314 s each on 4 vCPUs (AMD EPYC, Intel Xeon).", "r²SCAN relaxation in our DFT code, 126 runs (165 atoms): 157 to 1,215 s each on 16 vCPUs (AMD EPYC, Intel Xeon).", "HSE06 single point in our DFT code, 4 runs (165 atoms): 413 to 1,012 s each on 16 vCPUs (AMD EPYC, Intel Xeon)."]}